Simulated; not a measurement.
{"formula": "Co3O2F4", "space_group": "P2_1/c", "property": "relaxed structure and formation energy", "method": {"name": "r²SCAN+U (U = 2.3 eV on Co)", "program": "dft", "known_error": "On oxides and halides with a U in our tests, it missed measured formation enthalpies by 0.03 eV per atom and volumes by 1% on average. Its competing phases and elements may have used any of our builds. Put on one zero, their energies agreed within 0.13 meV per atom in nine of ten, but about one magnetic run in fifty ended in another state."}, "notes": ["The hull is built from a list of measured and predicted phases of these elements, in the same method. Most of those were relaxed by a learned potential and then loosely by DFT, which in a few left the potential's cell as it was.", "The energies of the metals with a U, and of O₂, F₂ and Cl₂, each have a shift that is fitted to measured formation enthalpies.", "In our tests on fluorides of Cr and Co, the method favoured the metal's higher valence by about 0.2 eV per metal atom, which bears on the energy above the hull.", "A label such as Co1 counts that element's sites, in the structure's order.", "The formation energy is relative to Co's fitted energy, O₂'s fitted energy and F₂'s fitted energy.", "In our tests on five chlorides and bromides, the gap in r²SCAN with a U was up to 1.5 eV too narrow. We have tested no fluoride, whose gap may be several eV too narrow.", "r²SCAN+U can choose the wrong magnetic order, or give one to a crystal that really has none."], "caution": "Some of these results are doubtful; see the notes after them.", "structure": {"cell": {"a": 4.547, "b": 4.617, "c": 10.3, "beta": 115.88}, "sites": [["Co", "2a", 0, 0, 0], ["Co", "4e", 0.2872, 0.0376, 0.3264], ["O", "4e", 0.0331, 0.183, 0.8336], ["F", "4e", 0.3029, 0.6865, 0.9996], ["F", "4e", 0.3834, 0.226, 0.1692]], "relaxed_in": "r²SCAN+U (U = 2.3 eV on Co)", "before_relaxation": {"source": "a calculated one from the Materials Project", "space_group": "P2_1", "cell": {"a": 4.688, "b": 4.701, "c": 9.273, "beta": 90.81}, "sites": [["Co", "2a", 0.2075, 0, 0.4229], ["Co", "2a", 0.2627, 0.0315, 0.7568], ["Co", "2a", 0.2776, 0.0668, 0.0795], ["O", "2a", 0.0571, 0.2229, 0.5879], ["O", "2a", 0.438, 0.8723, 0.9055], ["F", "2a", 0.0428, 0.2665, 0.9107], ["F", "2a", 0.0631, 0.2408, 0.2572], ["F", "2a", 0.4507, 0.8566, 0.2591], ["F", "2a", 0.4551, 0.8263, 0.5807]]}}, "values": {"formation_energy_eV_per_atom": -1.839, "energy_above_hull_meV_per_atom": 76, "band_gap_eV": 1.4, "gap_is_direct": false, "least_direct_gap_eV": 1.45, "density_g_per_cm3": 4.86, "volume_Å3_per_atom": 10.81, "magnetic_order": "antiferromagnetic", "kind_of_order_is_decided_in_this_method": true, "net_moment_μB_per_formula_unit": 0.0, "dimensions_of_bonding": 3, "is_polar": false, "nearest_neighbours_Å": {"Co–O": 1.75, "Co–F": 2.0}, "neighbours": {"Co1": "2 O at 1.98 Å and 4 F (2 at 2.00 and 2 at 2.12 Å) [CoO₂F₄ octahedron, angles 81 to 99°]", "Co2": "2 O at 1.75 and 1.94 Å and 4 F (1 at 2.04, 1 at 2.05 and 2 at 2.06 Å) [CoO₂F₄ octahedron, uneven bonds, angles 75 to 102°]", "O": "3 Co (1 at 1.75, 1 at 1.94 and 1 at 1.98 Å)", "F1": "3 Co (1 at 2.00, 1 at 2.04 and 1 at 2.06 Å)", "F2": "3 Co (1 at 2.05, 1 at 2.06 and 1 at 2.12 Å)"}, "shortest_distances_of_other_pairs_Å": {"Co–Co": 3.03}, "lowest_mixture_of_other_formulas": [{"formula": "CoF2", "space_group": "P4_2/mnm", "share_of_atoms": 0.667, "formation_energy_eV_per_atom": -2.363, "structure_is_from": "the Materials Project"}, {"formula": "Co3O4", "space_group": "Fd-3m", "share_of_atoms": 0.259, "formation_energy_eV_per_atom": -1.309, "structure_is_from": "the Materials Project"}, {"formula": "O2", "share_of_atoms": 0.074}], "energy_above_that_mixture_meV_per_atom": 76}, "notes_on_the_results": {"notes": ["A learned potential took the first steps in at least one of the crystal's relaxations, and DFT finished the one that gave this structure. No distortion of lower symmetry was looked for, except any that an order of spins or orbitals brings, so the crystal may be unstable against one.", "The crystal's relaxation began in space group P2_1 with 18 atoms in the primitive cell, and ended within 0.03 Å of the higher symmetry of space group P2_1/c.", "Through its 2 O and 4 F, each Co shares edges with 2 Co, and corners with 8 Co (Co–O/F–Co 127 to 133°).", "Occupations of the d shells' natural orbitals, out of 1 for each spin, with U = 2.3 eV on Co: Co2, majority 1.00 × 2, 0.99 × 2, 0.98 and minority 1.00, 0.34, 0.25, 0.22, 0.14; Co1, majority 1.00, 0.99 × 3, 0.95 and minority 1.00, 0.99, 0.15, 0.08, 0.05.", "The electrons with a U may settle in several states, and this is the lowest that a search found in this cell.", "The band gap is indirect, from a point near k = (0.23, 0.21, −0.29) to a point near k = (0.3, 0.33, −0.5). At their nearest, the two edges' k-points lie 0.22 Å⁻¹ apart. The least direct gap lies at a point near k = (0.33, 0.38, −0.5). Here k is in the reciprocal axes of the conventional cell.", "In r²SCAN+U, a start with 4 of a cell's 6 Co atoms switched from high to low spin relaxes to about 576 meV per switched Co above the ground state, with its net moment held. Any remaining spins were started parallel, so that figure includes whatever that costs against their best order. Another of its starts ends closer, 236 meV per switched Co above the ground state, with some of its Co at 2.0 μB or less. The balance between spin states depends strongly on the U, so the real crystal may be in another.", "Its competing phases had fewer starts in their searches, so one with Co may have a lower state too, which would raise the energy above the hull."]}, "run_times": {"relaxation_and_ground_state": ["The learned potential PET-OMat, first guess at the structure, which DFT may not use (18 atoms): 8 s on 4 vCPUs (AMD EPYC).", "r²SCAN+U single point, 8 runs: from 18 s (18 atoms, 100 k-points, light settings) to 1.8 min (18 atoms, 48 k-points, spin-polarised) on 4 vCPUs (AMD EPYC), summing to 6.1 min.", "r²SCAN+U single point, 49 runs (spin-polarised): from 18 s (18 atoms, 100 k-points, light settings) to 3.8 min (18 atoms, 180 k-points) on 16 vCPUs, summing to 49 min.", "r²SCAN+U search for the lowest filling of the orbitals, 8 runs (spin-polarised, light settings): from 79 s (36 atoms, 8 k-points) to 28 min (18 atoms, 18 k-points) on 4 vCPUs, summing to 87 min.", "r²SCAN+U search for the lowest filling of the orbitals (18 atoms, 18 k-points, spin-polarised, light settings): 34 s on 16 vCPUs (Intel Xeon).", "r²SCAN+U relaxation, 12 runs (spin-polarised): from 31 s (18 atoms, 180 k-points, 2 steps) to 2.8 min (36 atoms, 60 k-points, 10 steps) on 16 vCPUs (AMD EPYC), summing to 21 min.", "r²SCAN+U single point, 2 runs (18 atoms, spin-polarised): 3.9 min (48 k-points) and 3.9 min (100 k-points, light settings) on 16 vCPUs.", "r²SCAN+U relaxation, 3 runs (18 atoms, 100 k-points, spin-polarised): from 2.5 min to 4.7 min (both of those: 10 steps) on 4 vCPUs (Intel Xeon), summing to 11 min.", "r²SCAN+U relaxation, 19 runs (spin-polarised): from 17 s (18 atoms, 100 k-points, 5 steps) to 3.5 min (18 atoms, 196 k-points, 6 steps) on 16 vCPUs, summing to 33 min.", "r²SCAN+U single point, 6 runs (18 atoms): from 41 s to 74 s (both of those: 48 k-points, spin-polarised) on 4 vCPUs (Intel Xeon), summing to 5.5 min.", "r²SCAN+U single point, 47 runs (spin-polarised): from 6 s (18 atoms, 24 k-points, light settings) to 7.2 min (36 atoms, 72 k-points, light settings) on 16 vCPUs, summing to 41 min.", "r²SCAN+U single point with band energies, 2 runs (18 atoms, 196 k-points, spin-polarised): 27 s (bands at 121 k-points) and 44 s (bands at 182 k-points) on 16 vCPUs (Intel Xeon).", "Together these used 49 vCPU-hours."]}}